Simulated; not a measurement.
{"formula": "Hf3Al3C5", "space_group": "P6_3/mmc", "property": "lattice thermal conductivity", "of": {"temperature_K": 300}, "method": {"name": "harmonic phonons by finite displacements in r²SCAN", "program": "Our DFT code for the forces and phonopy 4.13 for the interpolation, with our own scripts for the force constants and sums", "known_error": "In our tests of r²SCAN, 11 of 136 crystals with a measured structure had an imaginary mode, and in 7 crystals whose lowest mode was at 20i to 73i cm⁻¹, VASP's lay within 9 cm⁻¹ of it."}, "notes": ["The electrons are smeared by 0.15 eV, which weakens any anomaly that comes from the Fermi surface.", "In a metal an imaginary mode can depend on the functional: in our test on a compound without moments, one of about 70i cm⁻¹ in r²SCAN was a real 75 in PBEsol.", "The k-points can move a metal's low modes far: in our tests a denser mesh raised one by half in one metal, and made a large imaginary one real in another.", "The values leave out spin–orbit coupling."], "structure": {"cell": {"a": 3.318, "c": 27.395}, "sites": [["Hf", "2a", 0, 0, 0], ["Hf", "4f", "1/3", "2/3", 0.5944], ["Al", "2b", 0, 0, 0.25], ["Al", "4f", "1/3", "2/3", 0.1765], ["C", "2c", "1/3", "2/3", 0.25], ["C", "4e", 0, 0, 0.1509], ["C", "4f", "1/3", "2/3", 0.0497]], "relaxed_in": "r²SCAN", "starting_structure": "a calculated one from the Materials Project"}, "values": {"conductivity_W_per_m_K": null}, "ground_state": {"method": "r²SCAN", "program": "our DFT code", "energy_above_hull_meV_per_atom": 0, "magnetic_order": "none"}, "notes_on_the_results": {"notes": ["No conductivity was calculated, since the Boltzmann equation needs every phonon to be real.", "There are imaginary modes at 2 of the 4 wavevectors that were calculated. The lowest calculated mode is 42i cm⁻¹ at M. It has 85% of its kinetic energy on Al, and moves the atoms mostly along c. Al moves furthest. So the crystal, as calculated, would distort at 0 K, unless zero-point motion prevents it. Heat can make such a structure stable, which harmonic phonons can't show. The interpolation between the waves goes down to 87i cm⁻¹, which may be its own error."]}, "run_times": {"this_property": ["Our DFT code, r²SCAN single point (22 atoms, 288 k-points): 19 s on 4 vCPUs (AMD EPYC).", "Our DFT code, r²SCAN single point, 73 runs: from 13 s (22 atoms, 512 k-points) to 5.4 min (44 atoms, 256 k-points) on 16 vCPUs, summing to 3.3 h.", "phonopy, phonon spectrum and thermal properties from given force constants (22 atoms): 1 s on 4 vCPUs (AMD EPYC).", "phonopy, phonon density of states from given force constants (22 atoms): 1 s on 4 vCPUs (AMD EPYC).", "Together these used 53 vCPU-hours."]}}